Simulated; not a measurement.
{"series": "Wet etching by water, with 3 further water molecules: M(OH)F(H₂O)–OM(OH)₂(H₂O)", "what_changes": "the element M", "about": "These values are gathered from the members' own records, and the series may have further members that aren't given here. A pair of members is compared in the methods that have both. The methods disagree on it if two put it in opposite orders, each by more than any stated margin, and it's otherwise too close to tell if one is within that margin. Signs are counted likewise. A percentage is null where the mean size is within the margin. Agreement between methods doesn't show that they're right.", "quantities": [{"quantity": "the free-energy barrier at 25 °C, in kJ/mol, as the largest rise from the separate reactants, their complex or an intermediate", "methods_and_checks": ["Each cluster is a free molecule, whose name gives the bond that breaks after a dash, or as atoms 1 and 2 of its SMILES, and one step's rate isn't a film's etch rate. The functionals' values are def2-TZVPD single points by PySCF 2.15.1, in SMD water unless another continuum is named, on B3LYP-D4's structures, which a learned potential proposed, and with B3LYP-D4's vibrations. Any CCSD(T) is Psi4 1.11's DLPNO, with MP2's correction to the basis limit and ωB97M-V's solvation. The separate reactants are the cluster alone, and the etchant with its waters, each at 1 mol/L but for water, which is pure. Every method's barrier is along the path whose top is the lowest found by ωB97M-V, though it may start from a minimum beside that path, and every method's highest free energy is on that same path, which needn't be the lowest by the other methods. These calculations missed their check against measurements. ωB97M-V's barriers are 13 kJ/mol (17%) off on average for molecules in water, and order 49 of 53 clearly different pairs rightly, but its differences are about as far off as the measured ones are large. Against films' etch rates it's 27 kJ/mol (30%) off for Si, Ge and their compounds, and 44 (54%) too low for metals' oxides. It orders only 24 of 35 clear pairs of films rightly, and wrongly makes nitride faster than silica in dilute HF, and Ge slower than Si in H₂O₂.", "A metal starts with at most four neighbours here, fewer than it has in many solids, and so may react far more easily than its film. Its levels include its uptake of water, which is taken to be fast, so they aren't like for like with a nonmetal's. It can take up only the case's own few waters, which it shares with any second metal, so it may still have too few."], "members": [{"member": "Al(OH)F(H₂O)–OAl(OH)₂(H₂O)", "note": "Hydrolysis. The cluster's form has OH(Al) and OH(Al)(Al) in place of the named form's O(Al)(Al) and OH₂(Al), since none was found that is clearly lower by ωB97M-V.", "ωB97M-V": 46.3, "PBE0-D3(BJ)": 34.9, "r²SCAN-D4": 40.8, "LC-ωPBE-D3(BJ)": 43.4, "ωB97M-V in C-PCM": 49.3}, {"member": "In(OH)F(H₂O)–OIn(OH)₂(H₂O)", "note": "Hydrolysis. The cluster's form has OH(In) and OH(In)(In) in place of the named form's O(In)(In) and OH₂(In), since none was found that is clearly lower by ωB97M-V.", "ωB97M-V": 37.8, "PBE0-D3(BJ)": 29.4, "r²SCAN-D4": 33.1, "LC-ωPBE-D3(BJ)": 33.9, "ωB97M-V in C-PCM": 39.1}, {"member": "Sc(OH)F(H₂O)–OSc(OH)₂(H₂O)", "note": "Hydrolysis. The cluster's form has OH(Sc) and OH(Sc)(Sc) in place of the named form's O(Sc)(Sc) and OH₂(Sc), since none was found that is clearly lower by ωB97M-V.", "ωB97M-V": 43.8, "PBE0-D3(BJ)": 32.8, "r²SCAN-D4": 33.9, "LC-ωPBE-D3(BJ)": 38.8, "ωB97M-V in C-PCM": 41.6}, {"member": "Y(OH)F(H₂O)–OY(OH)₂(H₂O)", "note": "Hydrolysis. The cluster's form has OH(Y) and OH(Y)(Y) in place of the named form's O(Y)(Y) and OH₂(Y), since none was found that is clearly lower by ωB97M-V.", "ωB97M-V": 36.6, "PBE0-D3(BJ)": 33.5, "r²SCAN-D4": 28.7, "LC-ωPBE-D3(BJ)": 34.6, "ωB97M-V in C-PCM": 49.0}], "agreement": {"margin": 4.0, "all methods": {"on_each_member's_sign": {"agree": 4, "disagree": 0}, "on_each_pair's_order": {"agree": 1, "disagree": 2, "too_close_to_tell": 3}}, "PBE0-D3(BJ) against ωB97M-V": {"on_each_member's_sign": {"agree": 4, "disagree": 0}, "on_each_pair's_order": {"agree": 1, "disagree": 0, "too_close_to_tell": 5}, "mean_difference": -8.47, "mean_absolute_difference_as_percent_of_the_mean_size": 20.6, "mean_absolute_difference_in_changes_between_members_as_percent_of_their_mean_size": 78.3}, "r²SCAN-D4 against ωB97M-V": {"on_each_member's_sign": {"agree": 4, "disagree": 0}, "on_each_pair's_order": {"agree": 3, "disagree": 0, "too_close_to_tell": 3}, "mean_difference": -7.0, "mean_absolute_difference_as_percent_of_the_mean_size": 17.0, "mean_absolute_difference_in_changes_between_members_as_percent_of_their_mean_size": 51.3}, "LC-ωPBE-D3(BJ) against ωB97M-V": {"on_each_member's_sign": {"agree": 4, "disagree": 0}, "on_each_pair's_order": {"agree": 4, "disagree": 0, "too_close_to_tell": 2}, "mean_difference": -3.45, "mean_absolute_difference_as_percent_of_the_mean_size": 8.4, "mean_absolute_difference_in_changes_between_members_as_percent_of_their_mean_size": 28.5}, "ωB97M-V in C-PCM against ωB97M-V": {"on_each_member's_sign": {"agree": 4, "disagree": 0}, "on_each_pair's_order": {"agree": 1, "disagree": 1, "too_close_to_tell": 4}, "mean_difference": 3.63, "mean_absolute_difference_as_percent_of_the_mean_size": 11.5, "mean_absolute_difference_in_changes_between_members_as_percent_of_their_mean_size": 129.6}}}, {"quantity": "the path's highest free energy above the separate reactants at 25 °C, in kJ/mol", "methods_and_checks": ["Each cluster is a free molecule, whose name gives the bond that breaks after a dash, or as atoms 1 and 2 of its SMILES, and one step's rate isn't a film's etch rate. The functionals' values are def2-TZVPD single points by PySCF 2.15.1, in SMD water unless another continuum is named, on B3LYP-D4's structures, which a learned potential proposed, and with B3LYP-D4's vibrations. Any CCSD(T) is Psi4 1.11's DLPNO, with MP2's correction to the basis limit and ωB97M-V's solvation. The separate reactants are the cluster alone, and the etchant with its waters, each at 1 mol/L but for water, which is pure. Every method's barrier is along the path whose top is the lowest found by ωB97M-V, though it may start from a minimum beside that path, and every method's highest free energy is on that same path, which needn't be the lowest by the other methods. These calculations missed their check against measurements. ωB97M-V's barriers are 13 kJ/mol (17%) off on average for molecules in water, and order 49 of 53 clearly different pairs rightly, but its differences are about as far off as the measured ones are large. Against films' etch rates it's 27 kJ/mol (30%) off for Si, Ge and their compounds, and 44 (54%) too low for metals' oxides. It orders only 24 of 35 clear pairs of films rightly, and wrongly makes nitride faster than silica in dilute HF, and Ge slower than Si in H₂O₂.", "A metal starts with at most four neighbours here, fewer than it has in many solids, and so may react far more easily than its film. Its levels include its uptake of water, which is taken to be fast, so they aren't like for like with a nonmetal's. It can take up only the case's own few waters, which it shares with any second metal, so it may still have too few."], "members": [{"member": "Al(OH)F(H₂O)–OAl(OH)₂(H₂O)", "ωB97M-V": 21.1, "PBE0-D3(BJ)": 17.0, "r²SCAN-D4": 10.4, "LC-ωPBE-D3(BJ)": 21.5, "ωB97M-V in C-PCM": 11.9}, {"member": "In(OH)F(H₂O)–OIn(OH)₂(H₂O)", "ωB97M-V": -23.7, "PBE0-D3(BJ)": -19.6, "r²SCAN-D4": -40.4, "LC-ωPBE-D3(BJ)": -22.1, "ωB97M-V in C-PCM": -51.1}, {"member": "Sc(OH)F(H₂O)–OSc(OH)₂(H₂O)", "ωB97M-V": -42.3, "PBE0-D3(BJ)": -24.2, "r²SCAN-D4": -45.1, "LC-ωPBE-D3(BJ)": -33.0, "ωB97M-V in C-PCM": -66.6}, {"member": "Y(OH)F(H₂O)–OY(OH)₂(H₂O)", "ωB97M-V": -40.5, "PBE0-D3(BJ)": -28.3, "r²SCAN-D4": -49.5, "LC-ωPBE-D3(BJ)": -34.5, "ωB97M-V in C-PCM": -77.0}], "agreement": {"margin": 4.0, "all methods": {"on_each_member's_sign": {"agree": 4, "disagree": 0}, "on_each_pair's_order": {"agree": 5, "disagree": 0, "too_close_to_tell": 1}}, "PBE0-D3(BJ) against ωB97M-V": {"on_each_member's_sign": {"agree": 4, "disagree": 0}, "on_each_pair's_order": {"agree": 5, "disagree": 0, "too_close_to_tell": 1}, "mean_difference": 7.57, "mean_absolute_difference_as_percent_of_the_mean_size": 30.2, "mean_absolute_difference_in_changes_between_members_as_percent_of_their_mean_size": 36.1}, "r²SCAN-D4 against ωB97M-V": {"on_each_member's_sign": {"agree": 4, "disagree": 0}, "on_each_pair's_order": {"agree": 5, "disagree": 0, "too_close_to_tell": 1}, "mean_difference": -9.8, "mean_absolute_difference_as_percent_of_the_mean_size": 30.7, "mean_absolute_difference_in_changes_between_members_as_percent_of_their_mean_size": 21.0}, "LC-ωPBE-D3(BJ) against ωB97M-V": {"on_each_member's_sign": {"agree": 4, "disagree": 0}, "on_each_pair's_order": {"agree": 5, "disagree": 0, "too_close_to_tell": 1}, "mean_difference": 4.32, "mean_absolute_difference_as_percent_of_the_mean_size": 13.6, "mean_absolute_difference_in_changes_between_members_as_percent_of_their_mean_size": 15.0}, "ωB97M-V in C-PCM against ωB97M-V": {"on_each_member's_sign": {"agree": 4, "disagree": 0}, "on_each_pair's_order": {"agree": 5, "disagree": 0, "too_close_to_tell": 1}, "mean_difference": -24.4, "mean_absolute_difference_as_percent_of_the_mean_size": 76.3, "mean_absolute_difference_in_changes_between_members_as_percent_of_their_mean_size": 41.1}}}, {"quantity": "the free energy of the whole reaction with the neutral reagent, between separate molecules with no explicit water at 25 °C, in kJ/mol", "methods_and_checks": ["Each cluster is a free molecule, whose name gives the bond that breaks after a dash, or as atoms 1 and 2 of its SMILES, and one step's rate isn't a film's etch rate. The functionals' values are def2-TZVPD single points by PySCF 2.15.1, in SMD water unless another continuum is named, on B3LYP-D4's structures, which a learned potential proposed, and with B3LYP-D4's vibrations. Any CCSD(T) is Psi4 1.11's DLPNO, with MP2's correction to the basis limit and ωB97M-V's solvation. The separate reactants are the cluster alone, and the etchant with its waters, each at 1 mol/L but for water, which is pure.", "Against eight measured equilibria, ωB97M-V's net reactions are 28 kJ/mol (109%) too favourable for the four in which HF replaces a borate's OH, and 6 (47%) off on average for the rest."], "members": [{"member": "Al(OH)F(H₂O)–OAl(OH)₂(H₂O)", "note": "The form of [OH][Al]([OH])(<-[OH2])[O][Al]([OH])(<-[OH2])[F] that is used has OH(Al) and OH(Al)(Al) in place of the named form's O(Al)(Al) and OH₂(Al), since none was found that is clearly lower by ωB97M-V.", "ωB97M-V": 36.9, "PBE0-D3(BJ)": 44.3, "r²SCAN-D4": 43.5, "LC-ωPBE-D3(BJ)": 41.5, "CCSD(T)": 36.4, "ωB97M-V in C-PCM": 47.3}, {"member": "Ga(OH)F(H₂O)–OGa(OH)₂(H₂O)", "note": "The form of [OH][Ga]([OH])(<-[OH2])[O][Ga]([OH])(<-[OH2])[F] that is used has OH(Ga) and OH(Ga)(Ga) in place of the named form's O(Ga)(Ga) and OH₂(Ga), since none was found that is clearly lower by ωB97M-V.", "ωB97M-V": 33.9, "PBE0-D3(BJ)": 39.5, "r²SCAN-D4": 39.3, "LC-ωPBE-D3(BJ)": 37.8, "CCSD(T)": 30.4, "ωB97M-V in C-PCM": 42.1}, {"member": "In(OH)F(H₂O)–OIn(OH)₂(H₂O)", "note": "The form of [OH][In]([OH])(<-[OH2])[O][In]([OH])(<-[OH2])[F] that is used has OH(In) and OH(In)(In) in place of the named form's O(In)(In) and OH₂(In), since none was found that is clearly lower by ωB97M-V.", "ωB97M-V": 34.6, "PBE0-D3(BJ)": 38.3, "r²SCAN-D4": 40.4, "LC-ωPBE-D3(BJ)": 35.9, "CCSD(T)": 33.3, "ωB97M-V in C-PCM": 38.4}, {"member": "Sc(OH)F(H₂O)–OSc(OH)₂(H₂O)", "note": "The form of [OH][Sc]([OH])(<-[OH2])[O][Sc]([OH])(<-[OH2])[F] that is used has OH(Sc) and OH(Sc)(Sc) in place of the named form's O(Sc)(Sc) and OH₂(Sc), since none was found that is clearly lower by ωB97M-V.", "ωB97M-V": 36.4, "PBE0-D3(BJ)": 42.9, "r²SCAN-D4": 40.1, "LC-ωPBE-D3(BJ)": 40.8, "CCSD(T)": 39.9, "ωB97M-V in C-PCM": 42.6}, {"member": "Y(OH)F(H₂O)–OY(OH)₂(H₂O)", "note": "The form of [OH][Y]([OH])(<-[OH2])[O][Y]([OH])(<-[OH2])[F] that is used has OH(Y) and OH(Y)(Y) in place of the named form's O(Y)(Y) and OH₂(Y), since none was found that is clearly lower by ωB97M-V.", "ωB97M-V": 39.3, "PBE0-D3(BJ)": 45.6, "r²SCAN-D4": 43.3, "LC-ωPBE-D3(BJ)": 43.6, "CCSD(T)": 39.9, "ωB97M-V in C-PCM": 49.2}], "agreement": {"margin": 4.0, "all methods": {"on_each_member's_sign": {"agree": 5, "disagree": 0}, "on_each_pair's_order": {"agree": 0, "disagree": 0, "too_close_to_tell": 10}}, "PBE0-D3(BJ) against ωB97M-V": {"on_each_member's_sign": {"agree": 5, "disagree": 0}, "on_each_pair's_order": {"agree": 2, "disagree": 0, "too_close_to_tell": 8}, "mean_difference": 5.9, "mean_absolute_difference_as_percent_of_the_mean_size": 16.3, "mean_absolute_difference_in_changes_between_members_as_percent_of_their_mean_size": null}, "r²SCAN-D4 against ωB97M-V": {"on_each_member's_sign": {"agree": 5, "disagree": 0}, "on_each_pair's_order": {"agree": 0, "disagree": 0, "too_close_to_tell": 10}, "mean_difference": 5.1, "mean_absolute_difference_as_percent_of_the_mean_size": 14.1, "mean_absolute_difference_in_changes_between_members_as_percent_of_their_mean_size": null}, "LC-ωPBE-D3(BJ) against ωB97M-V": {"on_each_member's_sign": {"agree": 5, "disagree": 0}, "on_each_pair's_order": {"agree": 2, "disagree": 0, "too_close_to_tell": 8}, "mean_difference": 3.7, "mean_absolute_difference_as_percent_of_the_mean_size": 10.2, "mean_absolute_difference_in_changes_between_members_as_percent_of_their_mean_size": null}, "CCSD(T) against ωB97M-V": {"on_each_member's_sign": {"agree": 5, "disagree": 0}, "on_each_pair's_order": {"agree": 2, "disagree": 0, "too_close_to_tell": 8}, "mean_difference": -0.24, "mean_absolute_difference_as_percent_of_the_mean_size": 5.2, "mean_absolute_difference_in_changes_between_members_as_percent_of_their_mean_size": null}, "ωB97M-V in C-PCM against ωB97M-V": {"on_each_member's_sign": {"agree": 5, "disagree": 0}, "on_each_pair's_order": {"agree": 2, "disagree": 0, "too_close_to_tell": 8}, "mean_difference": 7.7, "mean_absolute_difference_as_percent_of_the_mean_size": 21.3, "mean_absolute_difference_in_changes_between_members_as_percent_of_their_mean_size": null}}}]}